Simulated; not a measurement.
{"formula": "MgSn2", "space_group": "R-3m", "property": "optical response and colour of a metal", "method": {"name": "r²SCAN", "program": "dft", "known_error": "In our tests on 21 metals, its reflectance near 633 nm missed the measured one by 4 percentage points in the median, but by 19 to 28 in copper, TiN and AuAl₂, and in an earlier test by 38 in VN."}, "notes": ["The spectrum is that of independent particles, without local fields or spin–orbit coupling. The free electrons' damping isn't calculated, but taken as 0.1 eV. The transitions between bands are smeared by 0.1 eV, and their lifetimes, which would smooth peaks and dips, are left out.", "A reflectance is a flat surface's at normal incidence, and the colour is that of its mirror reflection in daylight. They and ε are means over polarisations. The film is free-standing and has that mean ε, and the sunlight is AM1.5G. The sphere is far smaller than the wavelength, and a value for a range is a mean over photon energy.", "The lowest plasmon is taken as the first energy at which ε₁ rises through zero with an ε₂ under 2, or under 5 if that zero is sharp. The strongest peak of energy loss can lie far higher. Over 8 eV ε₁ often grazes zero, so the plasmon can be many eV wide, and another zero could have counted. Its energy hasn't been tested against measurement.", "The remaining notes are on the crystal's structure and ground state.", "r²SCAN puts grey tin, the reference for Sn, about 0.1 eV per atom too far below white tin, the metal (against the real difference in Mehl et al., arXiv:2010.07168). So a metal's formation energy can be about 0.1 eV too high for each Sn atom, as our fit to measured intermetallics also finds, with a wide scatter. That changes its energy above the hull only where elemental Sn is a competing phase."], "caution": "The crystal's structure or ground state is in some doubt; see the notes after the results.", "structure": {"cell": {"a": 4.524, "c": 14.033}, "sites": [["Mg", "3a", 0, 0, 0], ["Sn", "6c", 0, 0, 0.2197]], "relaxed_in": "r²SCAN", "starting_structure": "a guess, made by putting other elements into a known structure and scaling its cell"}, "values": {"unscreened_plasma_energy_of_free_electrons_eV": 4.57, "least_unscreened_plasma_energy_over_polarisations_eV": 4.2, "polarisation_of_plasmon_and_onset": "along c", "lowest_plasmon_eV": 13.28, "interband_onset_eV": 0.48, "reflectance_percent": {"450 nm": 67, "550 nm": 70, "633 nm": 66, "650 nm": 65}, "permittivity_at_633_nm": {"ε1": 2.8, "ε2": 48}, "interband_ε2": {"0.5 eV": 0.82, "0.75 eV": 8.3, "1 eV": 17, "1.25 eV": 27, "1.5 eV": 39, "2 eV": 48, "3 eV": 14, "5 eV": 4.2}, "colour_CIELAB": {"L*": 86, "a*": -2, "b*": 2, "C*": 3}, "sunlight_absorbed_by_an_opaque_piece_percent": 38, "daylight_through_a_10_nm_film_percent": 10, "width_of_hyperbolic_range_eV": 0.0, "absorption_of_a_small_sphere_in_water_um2_per_um3": {"400 to 700 nm": 10, "700 to 1350 nm": 2.8}, "mean_interband_ε2_from_800_to_2500_nm": 19}, "ground_state": {"method": "r²SCAN", "program": "dft", "energy_above_hull_meV_per_atom": 94, "magnetic_order": "none"}, "notes_on_the_results": {"notes": ["The free electrons' plasma energy is 4.57 eV (4.2 across c and 5.2 along c). The plasmon is given for light polarised along c, where the crystal conducts best. That polarisation's ε₁ first rises through zero at 0.84 eV, but with an ε₂ of 17 that is too damped to count as a plasmon. The lowest zero that is sharp, or has little loss, is the plasmon at 13.28 eV.", "Up to 8 eV, the mean ε₂ of the transitions between bands has local peaks of 48 at 2.0 eV and 18 at 3.5 eV. For light polarised along c, the ε₂ of the transitions between bands first reaches 1 at 0.48 eV. A clear window, in which it stays under 1 just above the plasmon, is looked for only where the plasmon lies under 5 eV.", "Between 0.5 and 5 eV, a small sphere of it in water absorbs with its most prominent peak at 3.24 eV, where its cross-section for each volume is 23 μm² per μm³ and ε is −3.5 + 14i for the polarisation that absorbs most. By 5 eV that cross-section has risen further, to 86. The sphere's plasmon needs ε₁ near −3.5 and a small ε₂.", "From 0.66 eV to 0.83 eV, ε₁ is negative for one polarisation and positive for another, and that is the widest of several such stretches. But to count as hyperbolic it has to be larger in size than ε₂ in both, and no such range is 0.05 eV wide. Within that stretch it comes nearest at 0.73 eV, where ε is 9.1 + 11i across c and −12 + 15i along c.", "The remaining notes are on the crystal's structure and ground state.", "The crystal's relaxation moved far from the starting structure."]}, "run_times": {"this_property": ["r²SCAN single point with independent-particle optics (3 atoms, 800 k-points, 44 bands, k·p interpolation between the k-points): 20 s on 4 vCPUs (AMD EPYC)."]}}